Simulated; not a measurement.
{"formula": "KSr2AcSe4", "space_group": "P2/m", "property": "relaxed structure and formation energy", "method": {"name": "r²SCAN+rVV10", "program": "dft", "known_error": "On compounds with a large volume per atom in our tests, it missed measured formation enthalpies by 0.06 eV per atom and volumes by 1.7% on average."}, "notes": ["A learned potential took the relaxation's first steps, and DFT finished it. No distortion of lower symmetry was looked for, except any that an order of spins or orbitals brings, so the crystal may be unstable against one.", "The values with spin–orbit coupling rest on a further run, with no atom moved. All the others leave it out.", "The hull is built from a list of measured and predicted phases of these elements, in the same method. Most of those were relaxed by a learned potential and then loosely by DFT, which in a few left the potential's cell as it was.", "A label such as Sr1 counts that element's sites, in the structure's order.", "The formation energy is relative to bcc K, fcc Sr (ferromagnetic in r²SCAN+rVV10, unlike the real metal; the moments lower that metal by about 8 meV per Sr atom), fcc Ac and trigonal Se.", "Our list of phases has no other structure of this formula, so none was compared.", "Actinium has no stable isotope, so this crystal is radioactive.", "The gap in r²SCAN+rVV10 is typically 20 to 30% too narrow, by our tests.", "With spin–orbit coupling a gap in r²SCAN+rVV10 is usually too narrow, so it needn't be nearer the real one than the gap without."], "structure": {"cell": {"a": 7.709, "b": 4.484, "c": 7.722, "beta": 108.71}, "sites": [["K", "1a", 0, 0, 0], ["Sr", "1e", 0.5, 0.5, 0], ["Sr", "1g", 0.5, 0, 0.5], ["Ac", "1f", 0, 0.5, 0.5], ["Se", "2m", 0.2511, 0, 0.743], ["Se", "2n", 0.2599, 0.5, 0.2654]], "relaxed_in": "r²SCAN+rVV10", "before_relaxation": {"source": "a calculated one from the Alexandria database", "space_group": "P2/m", "cell": {"a": 7.768, "b": 4.525, "c": 7.805, "beta": 108.61}, "sites": [["K", "1a", 0, 0, 0], ["Sr", "1e", 0.5, 0.5, 0], ["Sr", "1g", 0.5, 0, 0.5], ["Ac", "1f", 0, 0.5, 0.5], ["Se", "2m", 0.25, 0, 0.7411], ["Se", "2n", 0.26, 0.5, 0.2674]]}}, "values": {"formation_energy_eV_per_atom": -2.204, "energy_above_hull_meV_per_atom": 38, "cohesive_energy_eV_per_atom": 4.64, "band_gap_eV": 1.9, "gap_is_direct": true, "least_direct_gap_eV": 1.9, "density_g_per_cm3": 4.97, "volume_Å3_per_atom": 31.6, "magnetic_order": "none", "formation_energy_with_spin_orbit_eV_per_atom": -2.202, "band_gap_with_spin_orbit_eV": 1.8, "least_direct_gap_with_spin_orbit_eV": 1.8, "dimensions_of_bonding": 3, "is_polar": false, "nearest_neighbours_Å": {"Sr–Se": 3.08, "Ac–Se": 3.1, "K–Se": 3.19}, "neighbours": {"K": "6 Se (2 at 3.19 and 4 at 3.26 Å) [KSe₆ octahedron]", "Sr1": "6 Se (2 at 3.17 and 4 at 3.19 Å) [SrSe₆ octahedron]", "Sr2": "6 Se (2 at 3.08 and 4 at 3.10 Å) [SrSe₆ octahedron]", "Ac": "6 Se (2 at 3.10 and 4 at 3.16 Å) [AcSe₆ octahedron]", "Se1": "3 Sr (1 at 3.08 and 2 at 3.19 Å), 2 Ac at 3.16 Å and 1 K at 3.19 Å", "Se2": "3 Sr (2 at 3.10 and 1 at 3.17 Å), 1 Ac at 3.10 Å and 2 K at 3.26 Å"}, "lowest_mixture_of_other_formulas": [{"formula": "SrSe", "space_group": "Fm-3m", "share_of_atoms": 0.5, "formation_energy_eV_per_atom": -2.388, "structure_is_from": "the Materials Project"}, {"formula": "KAcSe2", "space_group": "R-3m", "share_of_atoms": 0.5, "formation_energy_eV_per_atom": -2.096, "structure_is_by_analogy": true}], "energy_above_that_mixture_meV_per_atom": 38}, "notes_on_the_results": {"notes": ["Through its 6 Se, Sr1 shares edges with 6 Sr and 2 Ac, and corners with 6 Ac. Through its 6 Se, Sr2 shares edges with 6 Sr and 4 Ac. Through its 6 Se, Ac shares edges with 6 Sr and 2 Ac, and corners with 6 Sr. That count leaves out K.", "No moments survive from a start with parallel spins.", "The band gap is direct, at Γ."]}, "run_times": {"relaxation_and_ground_state": ["The learned potential PET-MAD, first guess at the structure, which DFT may not use (8 atoms): 17 s on 4 vCPUs (AMD EPYC).", "r²SCAN+rVV10 single point, 3 runs (8 atoms): from 22 s (32 k-points) to 61 s (36 k-points, spin-polarised) on 4 vCPUs (Intel Xeon), summing to 2.1 min.", "r²SCAN+rVV10 relaxation (8 atoms, 36 k-points, 5 steps): 95 s on 4 vCPUs (Intel Xeon).", "r²SCAN+rVV10 single point with band energies (8 atoms, 36 k-points, bands at 94 k-points): 15 s on 16 vCPUs (Intel Xeon).", "r²SCAN+rVV10 single point with band energies (8 atoms, 36 k-points, bands at 5 k-points): 26 s on 4 vCPUs (Intel Xeon).", "r²SCAN+rVV10+SOC single point with band energies, 2 runs (8 atoms, 32 k-points): 34 s (bands at 11 k-points) and 5.9 min (with a search for the band edges over many further k-points) on 16 vCPUs (Intel Xeon).", "Together these used 2.1 vCPU-hours."]}}